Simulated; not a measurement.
{"formula": "Ca2NbN3", "space_group": "C2/c", "property": "vacancy", "of": {"defect": "Ca vacancy", "charge": 0}, "method": {"name": "r²SCAN supercell, relaxed in a fixed cell", "program": "dft", "known_error": "In 25 pure metals the vacancy's energy was 0.3 eV from the measured one on average and up to 1.1 eV off, and five vacancies other than O's in compounds with a gap were 0.2 to 1.1 eV too low; no alloy or metallic compound was checked, and of magnetic compounds only two oxides, whose O vacancies were 0.3 and 0.9 eV too high."}, "notes": ["It is in a supercell of 72 atoms that repeats every 10.3 Å.", "In the compound the chemical potential of Ca is at most its element's, and wherever it is lower, the vacancy costs less by as much.", "Only the neutral defect was calculated, though in a crystal with a gap a charged one may cost less.", "The remaining notes are on the crystal's structure and ground state.", "The gap in r²SCAN is typically 20 to 30% too narrow, by our tests."], "caution": "Some of these results are doubtful; see the notes after them.", "structure": {"cell": {"a": 10.343, "b": 6.724, "c": 5.949, "beta": 116.94}, "sites": [["Ca", "8f", 0.1672, 0.0837, 0.0798], ["Nb", "4e", 0, 0.4195, 0.25], ["N", "4e", 0, 0.1332, 0.25], ["N", "8f", 0.1416, 0.4385, 0.0617]], "relaxed_in": "r²SCAN", "starting_structure": "a guess, made by putting other elements into another crystal's structure, and relaxing or resizing it with learned potentials"}, "values": {"formation_energy_with_its_atom_put_in_its_element_eV": 5.4, "the_same_with_no_atom_moved_eV": 6.84, "element_as": "fcc Ca (space group Fm-3m)", "change_of_net_moment_muB": null}, "ground_state": {"method": "r²SCAN", "program": "dft", "energy_above_hull_meV_per_atom": 17, "magnetic_order": "none"}, "notes_on_the_results": {"notes": ["Relaxing moves the nearest atoms: 5 N by 0.10 to 0.30 Å outwards.", "It has no moment. A state with 0.8 μB lies 0.07 eV lower in this cell. It was set aside, since it lies higher once each has its estimated correction for band filling. That estimate is rough for such a vacancy, so its moment is unsure. The crystal's gap in r²SCAN is 1.44 eV, and the vacancy leaves 2.0 holes in the valence band or near it. Electrons or holes crowd the band of so small a cell, and an estimate of that, 0.69 eV, has been taken off the energy. Even so, the vacancy's energy can lie 0.5 eV from a lone one's.", "Many real oxides, nitrides and halides trap a hole on one or two anions beside a cation's vacancy, and a functional without exact exchange tends to spread it. So such a vacancy's empty levels may lie much deeper in the gap, and nothing here shows that it is a shallow acceptor.", "A learned potential (PET-OMat) gave DFT its first guess, and found no other low minimum by pushing the atoms around this vacancy. From the undistorted crystal, DFT reached the same energy. Four further starting structures for DFT had a new bond between two of the vacancy's anions. Those gave no clearly lower form. Also relaxed: the same site from a starting structure with bonded anions, 0.53 eV higher, but 0.16 eV lower without our estimates for crowded bands (its largest move is N's 1.32 Å and its shortest new contact is N–N at 1.49 Å); the same site from a starting structure with bonded anions, 1.29 eV higher (its largest move is N's 1.02 Å and its shortest new contact is N–N at 1.56 Å); the same site from a starting structure with bonded anions, 2.57 eV higher (its largest move is N's 1.40 Å, its shortest new contact is N–N at 1.34 Å and its highest filled level lies about 0.5 eV above the valence band); the same site from a starting structure with bonded anions, 2.95 eV higher.", "The remaining notes are on the crystal's structure and ground state.", "The crystal lies 17 meV per atom above another structure of this formula, one from our own calculations in space group Cc."]}, "run_times": {"this_property": ["The learned potential PET-OMat, relaxations of a supercell with a vacancy (71 atoms, 1 defect position): 50 s on 16 vCPUs (AMD EPYC).", "r²SCAN relaxation in a fixed cell, 9 runs (5 k-points): from 20 s (71 atoms, 7 steps) to 1.7 min (71 atoms, spin-polarised, 13 steps) on 16 vCPUs (AMD EPYC), summing to 6.4 min.", "r²SCAN single point, 16 runs: from 17 s (71 atoms, 5 k-points) to 1.7 min (71 atoms, 5 k-points, spin-polarised) on 16 vCPUs, summing to 10 min.", "r²SCAN single point, 2 runs (12 atoms): 6 s (30 k-points) and 11 s (120 k-points) on 4 vCPUs (AMD EPYC).", "Together these used 4.7 vCPU-hours.", "Its runs, timed or not, include those on the perfect crystal, but not any shared ones behind its element's energy."]}}